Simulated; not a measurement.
{"formula": "MnH2Cl6", "space_group": "C2/c", "property": "Bader charges", "method": {"name": "r²SCAN+U+rVV10 (U = 1.7 eV on Mn), with Bader's analysis of the density", "program": "our DFT code", "known_error": "In our tests on over 100 crystals, our DFT code's and VASP's mean charges of an element differed by 0.01 e in the median, and by about 0.3 e at most, in perchlorates, where our DFT code's match a calculation with all the electrons."}, "notes": ["Sites are numbered by element in the order of the structure's list, and are given only where an element's atoms differ by 0.05 e or more.", "A Bader charge is not an oxidation state: in a salt it's usually smaller, and in an alloy it also counts how the atoms share the space.", "Our own script averages the atoms' charges, and gives any maximum of the density on a bond between two like atoms of a non-metal or metalloid to those atoms.", "The remaining notes are on the crystal's structure and ground state.", "In our tests on five chlorides and bromides, the gap in r²SCAN with a U was up to 1.5 eV too narrow.", "r²SCAN+U+rVV10 can choose the wrong magnetic order, or give one to a crystal that really has none."], "caution": "The crystal's structure or ground state is in some doubt; see the notes after the results.", "values": {"mean_charges_e": {"Mn": 1.64, "H": 0.36, "Cl": -0.39}, "charges_of_unlike_sites_e": {"Cl1": -0.43, "Cl2": -0.4, "Cl3": -0.36}, "mean_basin_volumes_Å3": {"Mn": 8.4, "H": 3.9, "Cl": 29.2}}, "structure": {"cell": {"a": 12.317, "b": 10.762, "c": 5.838, "beta": 96.37}, "sites": [["Mn", "4e", 0, 0.0901, 0.25], ["H", "8f", 0.1258, 0.4767, 0.8062], ["Cl", "8f", 0.1053, 0.0721, 0.5988], ["Cl", "8f", 0.1103, 0.2291, 0.1331], ["Cl", "8f", 0.1302, 0.4075, 0.6243]], "relaxed_in": "r²SCAN+U+rVV10 (U = 1.7 eV on Mn)", "starting_structure": "a calculated one from the Alexandria database"}, "ground_state": {"method": "r²SCAN+U+rVV10", "program": "our DFT code", "energy_above_hull_meV_per_atom": 52, "magnetic_order": "ferromagnetic", "kind_of_order_is_decided_in_this_method": false}, "notes_on_the_results": {"notes": ["The remaining notes are on the crystal's structure and ground state.", "The magnetic order is undecided, since the lowest states are too close to rank with confidence.", "The gap depends on the order: in r²SCAN+U+rVV10 and on the same k-points, another state, with opposed spins and no net moment, has a gap that is 0.06 eV wider."]}, "run_times": {"this_property": ["Our DFT code, r²SCAN+U+rVV10 single point with Bader charges (18 atoms, 120 k-points, spin-polarised): 25 s on 16 vCPUs (AMD EPYC)."]}}